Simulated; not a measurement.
{"series": "Guests put into the same voids of amorphous W₆₄B₂₀N₁₆, in which only the guest changes", "guest": "Y", "host": "amorphous W₆₄B₂₀N₁₆", "what": "One extra Y atom, put in turn into each cell's roomiest void and the roomiest that lies 4.5 Å or more from that, and the lowest way that was found out of the place in which it comes to rest. That can be the site of a host atom, which it has pushed away. These are single hops, often uphill or with neighbours moving too, and not a path across the film.", "method": "Plane-wave PAW DFT in our DFT code, in neutral cells at the host's own lattice, with a Gaussian smearing of 0.1 eV and no vibrational terms. r²SCAN relaxed the atoms to about 0.025 eV/Å, and ran climbing-image elastic bands to 0.06, at the one k-point (¼, ¼, ¼) and without the program's default test that a top has only one unstable direction. Its energies are single points with a search for lower electronic states, on a shifted 2×2×2 mesh, with a smooth cutoff centred on 510 eV, and are extrapolated to no smearing. PBEsol and RPBE have the same structures, scaled to the host's volume in that functional, with no relaxation or search of their own, so a very low barrier can come out negative. They start from r²SCAN's state, or for a foreign guest from V to Ni afresh, with a moment on it.", "search": "The learned potential PET-MAD-S 1.6 let the guest fall, up to six times, to any lower state that it found within 2 Å or behind a barrier under 0.3 eV. It then pulled it in up to 16 directions until it rested in a well 2 Å or more away, and relaxed up to six of those paths. r²SCAN ran up to four of the lowest. From r²SCAN's start, another learned potential then made bands to up to 32 points around the guest, and r²SCAN ran up to three of the lowest. Where r²SCAN met a lower start, both searches proposed again from there, for up to six rounds in all. r²SCAN's lowest band from the last start that moves the guest 1.8 Å or more is given, with any that ends in a well preferred.", "definitions": "The solution energy is the cell's with the guest, less the host's and that of an atom of the guest's element. Where the host relaxed to a lower state once the guest was taken out, that state is the reference (host_settled_by_eV). The barrier is the path's top over its start, and the top over the element is the sum of those two. Any settling of the glass along the path counts in its top and end. Where the guest's resting place includes the chief moves of a still lower state, which the same cell reached once a guest was taken out in another run, that one is the reference (host_settled_in_another_run_by_eV). An element's reference is its crystal, relaxed in each functional: hexagonal close-packed Y (μB an atom: 0.7 in r²SCAN, though the real metal is no magnet). A rate is (kT/h) exp(−barrier/kT), with that prefactor assumed, for a guest that is already at the start. It ignores the hop back, and so is no rate of diffusion. Neighbours lie within 0.45 Å of the sum of the two covalent radii. Charges and volumes are Bader's, and are null where the program warned of unstable basins at or beside the guest, and for Be, whose charges proved erratic. Moments are Hirshfeld's, and in a host that is otherwise no magnet a small one on the cell alone may be an artefact. atoms_near lists those within 3.6 Å of the guest, by their x, y and z from it in Å. band is at the one k-point, and gives each image's distance of the guest from its start in Å, and its energy in eV. Of the other bands, an unfinished one was usually stopped as too high, so its top is no saddle, and one to no well ends under 0.05 eV below its top. band's_warnings are the program's own codes. estimated_change_at_a_relaxed_volume_eV comes from the pressures and the bulk modulus, and isn't included in any value.", "lab_check": "This missed its check. It rests on three loose measurements of Cu's activation energy, with a mark of 25% on average. The last probably includes the energy of solution, and our mean top over the element is 58% under it. We found no value that we could use for amorphous Ta–N, Ta–Si–N, Ti–Si–N, W–N or a carbide. In 32 scored cases in metallic glasses the same barrier was on average 53% off, and too low in all. So these single hops' barriers and rates shouldn't be taken for those of long-range diffusion. No solution energy was checked.", "known_errors": "Sites differ, so in nitrides and carbides a case's mean solution energy has a standard error of about 0.24 eV (34% of its typical size), and its mean barrier one of 0.23 eV (18%). In other hosts those are 0.16 eV (26%) and 0.18 eV (16%). A missed path leaves a barrier too high, and a missed site leaves a solution energy too high and usually its barrier too low. A settling of the glass that no run exposed counts as binding, and leaves a solution energy too low. The later rounds of the search lowered the first round's top by over 0.1 eV in 161 of 791 voids. In 5% of hops the motion across the top is chiefly the host's, so the barrier of the guest's own step may differ. In 15 cases, a search twice as hard from another seed moved 90 solution energies by a mean of 0.24 eV (31% of their mean size): 22 down and 14 up by over 0.1 eV, and at worst by 2.0. It moved 88 barriers by a mean of 0.29 eV (22% of their mean size): 22 down and 24 up by over 0.1 eV, and at worst by 2.5. It moved those 15 cases' mean barriers by a mean of 0.16 eV (12% of their mean size). Going from the one k-point to the mesh moved 1309 barriers of voids and vacancies by a mean of 0.05 eV (5% of their mean size), and a 3×3×3 mesh then moved 16 voids' barriers by a mean of 0.02 eV (1% of their mean size). VASP's r²SCAN, on the same structures, differed from 23 barriers by a mean of 0.005 eV (0.5% of their mean size). The test of a top's order left 13 voids' barriers unchanged, 12 of them in metallic glasses. Three more, in trial cells of nitrides, gave no comparison, as the repeat found a lower start. No larger cell was tried.", "the_host": {"cells": "3 periodic cells with no surface, chosen from four or five for a low energy and no strong Bragg peak, though so small a cell can be partly ordered or demixed. Learned potentials quenched them from the melt (NEP89, under 1 GPa, at about 10 and 200 K/ps; PET-MAD-S 1.6 at about 400 K/ps), with springs to keep hot anions from pairing. The learned PET-MAD-S 1.6 annealed each briefly and kept whichever of 630 or more local disturbances, swaps of unlike atoms among them, lowered it, and r²SCAN relaxed it to about zero stress. Such a glass can still settle further, and a deposited film can be more porous, less pure or crystalline.", "atoms_in_a_cell": {"B": 22, "N": 18, "W": 70}, "in_r²SCAN_without_spin": {"density_g_cm3": 16.06, "one_cell's_rough_bulk_modulus_GPa": 290, "states_at_the_Fermi_level_per_eV_and_atom": 0.43, "mean_Bader_charges_e": {"B": -0.95, "N": -1.54, "W": 0.7}}}, "over_the_voids": {"solution_energy_eV": {"count": 6, "mean": {"r²SCAN": -0.63, "PBEsol": -0.58, "RPBE": -0.44}, "r²SCAN's_range": [-1.88, 1.19], "r²SCAN's_standard_error": 0.49, "methods'_agreement_beyond_0.05_eV": {"on_each_member's_sign": {"agree": 6, "disagree": 0}, "on_each_pair's_order": {"agree": 13, "disagree": 1, "too_close_to_tell": 1}}}, "barrier_eV": {"count": 6, "mean": {"r²SCAN": 3.93, "PBEsol": 3.75, "RPBE": 3.65}, "r²SCAN's_range": [2.34, 4.78], "r²SCAN's_standard_error": 0.41, "methods'_agreement_beyond_0.05_eV": {"on_each_member's_sign": {"agree": 6, "disagree": 0}, "on_each_pair's_order": {"agree": 14, "disagree": 0, "too_close_to_tell": 1}}}, "top_over_the_element_eV": {"count": 6, "mean": {"r²SCAN": 3.3, "PBEsol": 3.17, "RPBE": 3.21}, "r²SCAN's_range": [1.42, 5.96], "r²SCAN's_standard_error": 0.64, "methods'_agreement_beyond_0.05_eV": {"on_each_member's_sign": {"agree": 6, "disagree": 0}, "on_each_pair's_order": {"agree": 15, "disagree": 0}}}}, "voids": [{"cell": 1, "took_the_site_of_a_host_atom": "W", "solution_energy_eV": {"r²SCAN": -0.93, "PBEsol": -1.14, "RPBE": -0.65}, "barrier_eV": {"r²SCAN": 2.34, "PBEsol": 2.4, "RPBE": 2.18}, "top_over_the_element_eV": {"r²SCAN": 1.42, "PBEsol": 1.26, "RPBE": 1.53}, "end_over_start_eV": {"r²SCAN": 2.23, "PBEsol": 2.31, "RPBE": 2.04}, "log10_of_the_hop's_rate_per_s": {"100 °C": {"r²SCAN": -18.8, "PBEsol": -19.5, "RPBE": -16.5, "spread": 3.0}, "400 °C": {"r²SCAN": -4.4, "PBEsol": -4.8, "RPBE": -3.2, "spread": 1.6}}, "in_r²SCAN": {"start's_distance_from_the_void_Å": 2.3, "at_the_start": {"neighbours": {"N": {"count": 4, "shortest_Å": 2.2, "mean_Å": 2.38}, "W": {"count": 14, "shortest_Å": 2.79, "mean_Å": 3.29}}, "charge_e": 1.66, "volume_Å³": 12.7, "moment_μB": 0.0, "atoms_near": "N 2.20 -0.19 -0.04; N -1.81 -1.10 -0.93; N 0.06 -2.10 1.28; N 0.66 2.40 -0.49; W -0.32 -1.55 -2.30; W -0.35 2.43 1.37; W -2.13 -1.68 1.02; W 2.09 -0.20 -2.17; W 2.41 1.87 0.54; W -1.23 2.67 -1.33; W -2.97 1.29 0.38; W 2.41 -1.63 1.53; W -2.62 0.23 -2.25; N -0.04 1.64 3.12; W -0.34 0.92 -3.41; W -0.03 -1.49 3.23; W 0.00 -3.56 -0.17"}, "host_atoms_displaced_over_1_Å_at_the_start": {"B": 4, "N": 1, "W": 2}, "rise_in_the_cell's_pressure_on_insertion_GPa": 4.07, "estimated_change_at_a_relaxed_volume_eV": {"solution_energy": -0.26, "barrier": -0.09}, "at_the_top": {"neighbours": {"B": {"count": 1, "shortest_Å": 2.74, "mean_Å": 2.74}, "N": {"count": 4, "shortest_Å": 2.26, "mean_Å": 2.47}, "W": {"count": 12, "shortest_Å": 2.67, "mean_Å": 3.29}}, "charge_e": 1.65, "volume_Å³": 12.8, "moment_μB": 0.0, "atoms_near": "N 1.46 -0.16 -1.71; N -0.67 -2.18 -0.27; N -0.78 1.68 1.45; W -0.98 -1.63 1.87; B 1.06 -0.95 2.34; W -1.10 2.52 -0.34; W 1.74 1.84 -1.33; W 1.26 -2.15 -1.51; N -2.05 -0.24 -2.16; W -2.67 -1.60 -0.79; N -0.13 2.41 -2.16; W -2.87 0.94 1.29; W 3.08 0.98 0.80; W 1.01 2.78 1.58; W -0.44 0.67 3.28"}, "moving_most_across_the_top": "the guest", "at_the_end": {"neighbours": {"B": {"count": 2, "shortest_Å": 2.48, "mean_Å": 2.82}, "N": {"count": 3, "shortest_Å": 2.27, "mean_Å": 2.36}, "W": {"count": 13, "shortest_Å": 2.67, "mean_Å": 3.29}}, "charge_e": 1.63, "volume_Å³": 12.7, "moment_μB": 0.0}, "jump_Å": 2.43, "neighbours_left_behind": 10, "other_atoms_that_moved_over_1_Å": ["W 1.5", "N 1.0"], "band": [[0.0, 0.0], [0.2, 0.19], [0.5, 0.54], [0.7, 0.88], [0.8, 1.77], [0.9, 2.08], [1.0, 2.26], [1.4, 2.38], [1.8, 2.5], [2.4, 2.41]], "moved_with_spin": false, "rise_in_the_cell's_pressure_from_start_to_top_GPa": 0.7}}, {"cell": 1, "solution_energy_eV": {"r²SCAN": 0.4, "PBEsol": 0.59, "RPBE": 0.6}, "barrier_eV": {"r²SCAN": 3.08, "PBEsol": 2.58, "RPBE": 2.72}, "top_over_the_element_eV": {"r²SCAN": 3.47, "PBEsol": 3.17, "RPBE": 3.32}, "end_over_start_eV": {"r²SCAN": 2.73, "PBEsol": 2.3, "RPBE": 2.52}, "log10_of_the_hop's_rate_per_s": {"100 °C": {"r²SCAN": -28.7, "PBEsol": -22.0, "RPBE": -23.8, "spread": 6.7}, "400 °C": {"r²SCAN": -9.9, "PBEsol": -6.2, "RPBE": -7.2, "spread": 3.7}}, "in_r²SCAN": {"start's_distance_from_the_void_Å": 1.0, "at_the_start": {"neighbours": {"B": {"count": 1, "shortest_Å": 2.6, "mean_Å": 2.6}, "N": {"count": 4, "shortest_Å": 2.3, "mean_Å": 2.46}, "W": {"count": 13, "shortest_Å": 2.84, "mean_Å": 3.23}}, "charge_e": 1.69, "volume_Å³": 12.5, "moment_μB": 0.0, "atoms_near": "N 0.87 0.49 2.07; N -1.94 0.93 -1.03; N 0.98 0.43 -2.16; B 1.02 2.39 0.14; N 1.50 -2.06 -0.96; W 0.12 -1.56 -2.37; W -1.03 1.25 2.47; W -2.11 -1.09 1.82; W 2.76 -0.33 -1.29; W 2.61 1.15 1.18; W -1.17 2.88 -0.50; W -0.98 0.74 -2.92; W 0.27 -3.10 0.86; W 0.55 -1.31 2.91; W 1.16 2.47 -2.03; W -3.07 -0.79 -1.45"}, "host_atoms_displaced_over_1_Å_at_the_start": {"B": 1, "N": 1, "W": 1}, "rise_in_the_cell's_pressure_on_insertion_GPa": 5.46, "estimated_change_at_a_relaxed_volume_eV": {"solution_energy": -0.46, "barrier": 0.07}, "at_the_top": {"neighbours": {"B": {"count": 1, "shortest_Å": 2.54, "mean_Å": 2.54}, "N": {"count": 2, "shortest_Å": 2.16, "mean_Å": 2.17}, "W": {"count": 10, "shortest_Å": 2.59, "mean_Å": 2.99}}, "charge_e": 1.32, "volume_Å³": 12.0, "moment_μB": 0.0, "atoms_near": "N -1.24 1.46 0.98; N 0.51 -0.75 -1.99; B 1.24 -1.67 1.45; W -0.79 -2.33 0.81; W 1.46 1.27 -1.88; W 1.01 2.35 0.98; W -2.81 0.31 0.03; W 2.81 -0.05 0.44; W -1.46 0.04 2.53; W 1.63 -2.26 -0.96; W -1.35 -0.24 -2.66; N -0.39 1.78 -2.60; N -0.97 -3.01 -1.02; W 1.82 0.10 3.06"}, "moving_most_across_the_top": "N, 2.2 Å from the guest", "at_the_end": {"neighbours": {"B": {"count": 1, "shortest_Å": 2.52, "mean_Å": 2.52}, "N": {"count": 2, "shortest_Å": 2.13, "mean_Å": 2.14}, "W": {"count": 10, "shortest_Å": 2.54, "mean_Å": 2.99}}, "charge_e": 1.32, "volume_Å³": 11.9, "moment_μB": 0.0}, "jump_Å": 1.98, "neighbours_left_behind": 9, "other_atoms_that_moved_over_1_Å": ["W 1.5", "N 1.2", "N 1.0"], "band": [[0.0, 0.0], [0.1, 0.02], [0.1, 0.07], [0.0, 0.26], [0.2, 0.79], [0.7, 1.44], [1.4, 1.96], [1.7, 2.65], [1.8, 3.14], [1.9, 2.99], [2.0, 2.9]], "moved_with_spin": false, "rise_in_the_cell's_pressure_from_start_to_top_GPa": -0.46}}, {"cell": 2, "solution_energy_eV": {"r²SCAN": -1.88, "PBEsol": -1.7, "RPBE": -1.57}, "barrier_eV": {"r²SCAN": 4.58, "PBEsol": 4.38, "RPBE": 4.33}, "top_over_the_element_eV": {"r²SCAN": 2.7, "PBEsol": 2.68, "RPBE": 2.76}, "end_over_start_eV": {"r²SCAN": 4.51, "PBEsol": 4.27, "RPBE": 4.29}, "log10_of_the_hop's_rate_per_s": {"100 °C": {"r²SCAN": -49.0, "PBEsol": -46.2, "RPBE": -45.7, "spread": 3.3}, "400 °C": {"r²SCAN": -21.2, "PBEsol": -19.6, "RPBE": -19.3, "spread": 1.9}}, "host_settled_in_another_run_by_eV": {"r²SCAN": 0.15}, "in_r²SCAN": {"start's_distance_from_the_void_Å": 1.3, "at_the_start": {"neighbours": {"B": {"count": 2, "shortest_Å": 2.72, "mean_Å": 2.89}, "N": {"count": 3, "shortest_Å": 2.17, "mean_Å": 2.3}, "W": {"count": 14, "shortest_Å": 2.85, "mean_Å": 3.36}}, "charge_e": 1.78, "volume_Å³": 12.7, "moment_μB": 0.0, "atoms_near": "N 1.14 0.23 1.83; N 0.80 1.95 -0.99; N 0.17 -0.54 -2.32; B 0.11 -2.59 0.83; W -0.57 -2.40 -1.43; W -0.64 0.24 2.98; B -1.59 1.99 1.70; W -2.35 1.94 -0.45; W -2.95 -0.77 -0.73; W 2.51 1.97 0.03; W -1.79 -2.21 1.45; W 1.73 0.93 -2.58; N 2.78 -0.55 -1.60; W -1.57 0.24 -2.91; W -0.14 3.39 0.25; W 1.24 -1.56 2.83; W -3.00 0.21 1.81"}, "host_atoms_displaced_over_1_Å_at_the_start": {"B": 1, "N": 1, "W": 1}, "rise_in_the_cell's_pressure_on_insertion_GPa": 4.93, "estimated_change_at_a_relaxed_volume_eV": {"solution_energy": -0.33, "barrier": -0.02}, "at_the_top": {"neighbours": {"B": {"count": 1, "shortest_Å": 2.5, "mean_Å": 2.5}, "N": {"count": 3, "shortest_Å": 2.2, "mean_Å": 2.42}, "W": {"count": 11, "shortest_Å": 2.8, "mean_Å": 3.2}}, "charge_e": 1.56, "volume_Å³": 12.7, "moment_μB": 0.0, "atoms_near": "N -1.29 0.28 -1.76; N 0.24 1.05 1.95; B -1.09 -1.80 1.35; W -2.18 -1.50 -0.92; W 2.69 -0.26 0.84; N -1.16 2.58 -0.13; W -0.04 1.95 -2.08; W 0.90 2.65 0.67; W 0.63 -2.57 -1.31; W 0.91 -2.57 1.36; N 1.53 -1.02 2.51; W -1.62 1.77 2.07; N 1.10 -1.17 -2.75; N 2.96 -0.40 -1.11; W -0.32 -0.51 3.22; N 2.80 1.84 0.52"}, "moving_most_across_the_top": "the guest", "at_the_end": {"neighbours": {"B": {"count": 1, "shortest_Å": 2.66, "mean_Å": 2.66}, "N": {"count": 4, "shortest_Å": 2.25, "mean_Å": 2.41}, "W": {"count": 11, "shortest_Å": 2.71, "mean_Å": 3.16}}, "charge_e": 1.59, "volume_Å³": 12.3, "moment_μB": 0.0}, "jump_Å": 2.42, "neighbours_left_behind": 9, "other_atoms_that_moved_over_1_Å": ["W 2.1", "N 1.7", "N 1.4", "W 1.2"], "band": [[0.0, 0.0], [0.1, 1.33], [0.1, 1.1], [0.1, 0.68], [0.2, 0.97], [0.4, 1.42], [0.6, 2.44], [1.1, 3.57], [1.8, 4.45], [2.4, 4.26], [2.4, 4.25]], "moved_with_spin": false, "rise_in_the_cell's_pressure_from_start_to_top_GPa": 0.15}}, {"cell": 2, "took_the_site_of_a_host_atom": "W", "doubts": ["Some of these results are doubtful; see the notes after them."], "solution_energy_eV": {"r²SCAN": 1.19, "PBEsol": 1.18, "RPBE": 1.13}, "barrier_eV": {"r²SCAN": 4.77, "PBEsol": 4.62, "RPBE": 4.45}, "top_over_the_element_eV": {"r²SCAN": 5.96, "PBEsol": 5.8, "RPBE": 5.57}, "end_over_start_eV": {"r²SCAN": 4.64, "PBEsol": 4.52, "RPBE": 4.3}, "log10_of_the_hop's_rate_per_s": {"100 °C": {"r²SCAN": -51.5, "PBEsol": -49.5, "RPBE": -47.2, "spread": 4.3}, "400 °C": {"r²SCAN": -22.5, "PBEsol": -21.4, "RPBE": -20.1, "spread": 2.4}}, "in_r²SCAN": {"start's_distance_from_the_void_Å": 2.2, "at_the_start": {"neighbours": {"B": {"count": 1, "shortest_Å": 2.49, "mean_Å": 2.49}, "N": {"count": 4, "shortest_Å": 2.25, "mean_Å": 2.38}, "W": {"count": 13, "shortest_Å": 3.04, "mean_Å": 3.3}}, "charge_e": 1.77, "volume_Å³": 12.8, "moment_μB": 0.0, "atoms_near": "N 1.46 -1.09 1.32; N 1.94 1.17 -0.41; N -1.52 -0.87 -1.60; B -2.24 -0.51 0.96; N 0.81 0.27 -2.46; W 0.89 2.28 -1.81; W -2.04 -2.28 -0.28; W 3.04 -0.49 0.15; W -2.98 0.46 -0.96; W 1.78 2.43 1.06; W 1.44 -2.85 0.22; W -1.08 0.53 -3.01; W 1.65 -1.51 -2.44; W 1.88 0.31 2.85; W -0.16 1.90 2.87; W -0.93 3.28 0.60; W -2.63 1.39 1.81"}, "host_atoms_displaced_over_1_Å_at_the_start": {"B": 2, "N": 3, "W": 6}, "rise_in_the_cell's_pressure_on_insertion_GPa": 6.76, "estimated_change_at_a_relaxed_volume_eV": {"solution_energy": -0.72, "barrier": -0.27}, "at_the_top": {"neighbours": {"B": {"count": 2, "shortest_Å": 2.65, "mean_Å": 2.68}, "N": {"count": 2, "shortest_Å": 2.13, "mean_Å": 2.26}, "W": {"count": 13, "shortest_Å": 2.53, "mean_Å": 3.23}}, "charge_e": 1.5, "volume_Å³": 12.8, "moment_μB": 0.0, "atoms_near": "N 1.71 -0.27 -1.25; N -1.48 1.52 1.09; W -2.41 -0.75 0.03; B 1.07 -1.85 1.57; B -2.04 0.33 -1.73; W 2.45 1.39 0.02; W 0.17 2.80 0.36; W -0.53 -2.94 0.60; W 2.30 -0.11 2.15; W 2.70 -1.65 -0.11; W -0.18 -0.99 3.08; W -0.07 1.72 2.79; W -2.51 2.18 -0.75; W 1.38 -2.11 -2.30; W -1.40 -1.52 -2.73; B 1.84 2.15 2.07"}, "moving_most_across_the_top": "W, 6.4 Å from the guest", "at_the_end": {"neighbours": {"B": {"count": 2, "shortest_Å": 2.67, "mean_Å": 2.68}, "N": {"count": 2, "shortest_Å": 2.14, "mean_Å": 2.26}, "W": {"count": 12, "shortest_Å": 2.53, "mean_Å": 3.16}}, "charge_e": 1.49, "volume_Å³": 12.8, "moment_μB": 0.0}, "jump_Å": 2.8, "neighbours_left_behind": 10, "other_atoms_that_moved_over_1_Å": ["B 1.5"], "band": [[0.0, 0.0], [0.1, 0.42], [0.1, 1.14], [0.1, 1.09], [0.2, 0.47], [0.2, 0.75], [0.8, 1.94], [2.5, 4.34], [2.8, 4.4], [2.8, 4.92], [2.8, 4.86]], "moved_with_spin": false, "rise_in_the_cell's_pressure_from_start_to_top_GPa": 1.2}, "notes_on_the_results": {"doubts": ["The motion across the top is chiefly that of other atoms, so the barrier of the hopping atom's own step may differ."]}}, {"cell": 3, "took_the_site_of_a_host_atom": "W", "doubts": ["Some of these results are doubtful; see the notes after them."], "solution_energy_eV": {"r²SCAN": -1.75, "PBEsol": -1.85, "RPBE": -1.47}, "barrier_eV": {"r²SCAN": 4.05, "PBEsol": 3.87, "RPBE": 3.66}, "top_over_the_element_eV": {"r²SCAN": 2.3, "PBEsol": 2.02, "RPBE": 2.19}, "end_over_start_eV": {"r²SCAN": 4.05, "PBEsol": 3.87, "RPBE": 3.66}, "log10_of_the_hop's_rate_per_s": {"100 °C": {"r²SCAN": -41.8, "PBEsol": -39.3, "RPBE": -36.5, "spread": 5.3}, "400 °C": {"r²SCAN": -17.2, "PBEsol": -15.8, "RPBE": -14.2, "spread": 3.0}}, "in_r²SCAN": {"start's_distance_from_the_void_Å": 1.9, "at_the_start": {"neighbours": {"B": {"count": 2, "shortest_Å": 2.84, "mean_Å": 2.88}, "N": {"count": 3, "shortest_Å": 2.31, "mean_Å": 2.37}, "W": {"count": 11, "shortest_Å": 2.86, "mean_Å": 3.45}}, "charge_e": 1.82, "volume_Å³": 14.1, "moment_μB": 0.0, "atoms_near": "N 1.96 -0.33 1.17; N -0.05 -2.23 -0.66; N -1.74 1.22 -1.27; B -0.21 1.70 2.27; W -2.13 -1.36 -1.34; B -1.84 -1.94 1.16; W 2.90 -0.15 -0.71; W -2.36 1.83 0.71; W -1.67 -0.05 2.71; W 1.23 0.10 3.00; N 2.88 1.73 -0.03; N 0.77 3.28 -0.30; W -0.58 2.85 -1.84; W 1.86 -2.71 -1.44"}, "host_atoms_displaced_over_1_Å_at_the_start": {"B": 1, "N": 2, "W": 5}, "rise_in_the_cell's_pressure_on_insertion_GPa": 3.78, "estimated_change_at_a_relaxed_volume_eV": {"solution_energy": -0.21, "barrier": -0.14}, "at_the_top": {"neighbours": {"B": {"count": 1, "shortest_Å": 2.99, "mean_Å": 2.99}, "N": {"count": 4, "shortest_Å": 2.31, "mean_Å": 2.42}, "W": {"count": 11, "shortest_Å": 2.66, "mean_Å": 3.2}}, "charge_e": 1.63, "volume_Å³": 13.0, "moment_μB": 0.0, "atoms_near": "N -1.95 1.08 0.63; N 0.23 -0.20 -2.30; N -0.78 -1.89 1.31; N -0.09 -2.41 -1.03; W 2.30 0.17 1.32; W -1.46 -1.42 -1.94; W -2.61 -0.80 0.87; W 1.13 -2.61 0.56; W 0.47 1.95 -2.13; B 1.70 -0.49 -2.41; N 1.21 -0.08 3.00; W -1.39 2.96 -0.08; W -2.96 0.74 -1.35; W 1.56 3.01 0.12; N -1.62 2.10 -2.14; W 3.18 -1.32 -0.82; N 2.23 2.05 1.92"}, "moving_most_across_the_top": "W, 5.3 Å from the guest", "at_the_end": {"neighbours": {"B": {"count": 1, "shortest_Å": 2.99, "mean_Å": 2.99}, "N": {"count": 4, "shortest_Å": 2.31, "mean_Å": 2.42}, "W": {"count": 11, "shortest_Å": 2.66, "mean_Å": 3.2}}, "charge_e": 1.63, "volume_Å³": 13.0, "moment_μB": 0.0}, "jump_Å": 2.05, "neighbours_left_behind": 9, "other_atoms_that_moved_over_1_Å": ["W 1.4", "B 1.3"], "band": [[0.0, 0.0], [0.4, 0.23], [0.8, 0.92], [1.2, 1.8], [1.5, 2.44], [1.8, 2.68], [1.9, 3.01], [1.9, 3.76], [2.0, 3.95], [2.0, 4.0], [2.0, 4.04]], "band's_warnings": ["barrier_unreliable"], "proposed_paths_that_gave_no_band": 1, "moved_with_spin": false, "rise_in_the_cell's_pressure_from_start_to_top_GPa": 1.1}, "notes_on_the_results": {"doubts": ["The motion across the top is chiefly that of other atoms, so the barrier of the hopping atom's own step may differ.", "The end lies under 0.05 eV below the top, on the band or in the single points, so the guest may fall straight back."]}}, {"cell": 3, "took_the_site_of_a_host_atom": "W", "solution_energy_eV": {"r²SCAN": -0.83, "PBEsol": -0.56, "RPBE": -0.67}, "barrier_eV": {"r²SCAN": 4.78, "PBEsol": 4.64, "RPBE": 4.53}, "top_over_the_element_eV": {"r²SCAN": 3.95, "PBEsol": 4.08, "RPBE": 3.86}, "end_over_start_eV": {"r²SCAN": 3.25, "PBEsol": 3.12, "RPBE": 2.99}, "log10_of_the_hop's_rate_per_s": {"100 °C": {"r²SCAN": -51.7, "PBEsol": -49.8, "RPBE": -48.4, "spread": 3.3}, "400 °C": {"r²SCAN": -22.6, "PBEsol": -21.6, "RPBE": -20.8, "spread": 1.8}}, "in_r²SCAN": {"start's_distance_from_the_void_Å": 2.6, "at_the_start": {"neighbours": {"B": {"count": 1, "shortest_Å": 2.76, "mean_Å": 2.76}, "N": {"count": 5, "shortest_Å": 2.17, "mean_Å": 2.37}, "W": {"count": 10, "shortest_Å": 2.9, "mean_Å": 3.21}}, "charge_e": 1.82, "volume_Å³": 12.3, "moment_μB": 0.0, "atoms_near": "N 0.64 -2.06 -0.30; N 1.40 1.64 0.76; N -1.57 -0.12 -1.81; N -0.08 -1.29 2.12; N -1.03 2.28 -0.27; B 2.50 1.15 -0.14; W 0.76 2.60 -1.04; W -2.28 -0.93 1.74; W -2.33 1.62 1.05; W -0.06 0.20 -3.07; W 1.84 -2.06 1.36; W -0.83 -2.86 0.80; N -0.94 2.11 2.39; W -3.13 -1.03 -0.75; W 2.60 0.60 2.14; W -0.53 0.47 3.37"}, "host_atoms_displaced_over_1_Å_at_the_start": {"N": 1, "W": 1}, "rise_in_the_cell's_pressure_on_insertion_GPa": 5.39, "estimated_change_at_a_relaxed_volume_eV": {"solution_energy": -0.43, "barrier": -0.22}, "at_the_top": {"neighbours": {"B": {"count": 1, "shortest_Å": 3.03, "mean_Å": 3.03}, "N": {"count": 6, "shortest_Å": 2.17, "mean_Å": 2.47}, "W": {"count": 10, "shortest_Å": 2.68, "mean_Å": 3.23}}, "charge_e": 1.74, "volume_Å³": 12.7, "moment_μB": 0.0, "atoms_near": "N -2.02 -0.29 0.76; N 1.83 0.17 -1.34; N -1.20 0.60 -1.95; N 2.09 1.12 0.93; N 1.10 -1.14 2.14; W 2.48 -0.90 0.45; N -0.56 -2.67 0.52; W -0.99 -1.35 2.22; W -0.86 2.49 -1.09; W 0.51 0.55 -2.89; B 1.89 -1.11 -2.09; W -2.86 0.18 -1.01; W 1.89 2.21 -0.94; N -0.81 2.92 0.85; W -2.73 -2.17 0.26"}, "moving_most_across_the_top": "the guest", "at_the_end": {"neighbours": {"B": {"count": 1, "shortest_Å": 2.55, "mean_Å": 2.55}, "N": {"count": 5, "shortest_Å": 2.24, "mean_Å": 2.47}, "W": {"count": 12, "shortest_Å": 2.84, "mean_Å": 3.24}}, "charge_e": 1.69, "volume_Å³": 12.3, "moment_μB": 0.0}, "jump_Å": 3.88, "neighbours_left_behind": 12, "other_atoms_that_moved_over_1_Å": ["N 1.3"], "band": [[0.0, 0.0], [0.1, 0.29], [0.3, 1.05], [0.4, 1.14], [0.2, 1.07], [0.3, 1.29], [0.5, 1.52], [1.3, 3.1], [2.4, 4.66], [3.3, 3.84], [3.9, 3.08]], "proposed_paths_that_gave_no_band": 1, "moved_with_spin": false, "rise_in_the_cell's_pressure_from_start_to_top_GPa": 1.25}}], "run_times": ["a search for paths on the learned potential PET-MAD-S 1.6 (111 atoms): 4,965 s on 16 vCPUs (AMD EPYC).", "r²SCAN relaxations and elastic bands in our DFT code, for a guest in a void, 7 runs (111 atoms): 23 to 74 s each on one H100.", "searches for saddles and their ends with a learned potential, and not DFT, 6 runs (111 atoms): 5 to 89 s each on one shared H100.", "searches for lower electronic states, and single points in r²SCAN, PBEsol and RPBE, in our DFT code, 6 runs (111 atoms): 81 to 106 s each on one H100.", "a search for paths on the learned potential PET-MAD-S 1.6 (111 atoms): 1,071 s on 4 vCPUs (AMD EPYC).", "r²SCAN relaxation of an element's crystal in our DFT code (2 atoms): 22 s on 8 vCPUs (AMD EPYC).", "PBEsol relaxation of an element's crystal in our DFT code (2 atoms): 14 s on 8 vCPUs (AMD EPYC).", "RPBE relaxation of an element's crystal in our DFT code (2 atoms): 13 s on 8 vCPUs (AMD EPYC).", "searches for lower electronic states, and single points in r²SCAN, PBEsol and RPBE, in our DFT code, 3 runs (110 atoms): 34 to 39 s each on one H200."]}